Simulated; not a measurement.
{"formula": "C5H4INO", "space_group": "Pna2_1", "property": "effective masses", "method": {"name": "r²SCAN+rVV10 without spin–orbit coupling or phonons, as the bare bands' conductivity masses, averaged over each edge's carriers at 300 K", "program": "The DFT code and BoltzTraP2 26.3.1"}, "notes": ["A carrier's mass is the harmonic mean over directions.", "The distance to the next band is the least at one k-point, among the states within 0.1 eV of the edge.", "A density-of-states mass gives the effective density of states at 300 K, and can lie under the conductivity mass where a band isn't parabolic.", "Spin–orbit coupling on its heavy atoms can change the masses markedly.", "Values are capped at 50 mₑ. A heavier mass is only rough, and the interpolation's noise can make it far too light.", "Coordinates of k are in the reciprocal axes of the conventional cell.", "The remaining notes are on the crystal's structure and ground state.", "In a crystal of molecules, the gap in r²SCAN+rVV10 was typically 35 to 45% narrower than by G₀W₀ in our tests."], "caution": "Some of these results are doubtful; see the notes after them.", "structure": {"cell": {"a": 11.414, "b": 12.785, "c": 4.217}, "sites": [["C", "4a", 0.0586, 0.1102, 0], ["C", "4a", 0.1097, 0.2589, 0.2716], ["C", "4a", 0.1747, 0.09, 0.9254], ["C", "4a", 0.2298, 0.2462, 0.2097], ["C", "4a", 0.2393, 0.6584, 0.5304], ["H", "4a", -0.0126, 0.0602, 0.9218], ["H", "4a", 0.1102, 0.8012, 0.7585], ["H", "4a", 0.1479, 0.6453, 0.4731], ["H", "4a", 0.1981, 0.0212, 0.789], ["O", "4a", 0.195, 0.8161, 0.8213], ["N", "4a", 0.0279, 0.1941, 0.1717], ["I", "4a", 0.0561, 0.3923, 0.5265]], "relaxed_in": "r²SCAN+rVV10", "starting_structure": "a measured one from the Crystallography Open Database"}, "values": {"electron_mass_mₑ": 11, "electron_masses_by_direction_mₑ": {"along b": 8.8, "along c": 13, "along a": 13}, "electron_density_of_states_mass_mₑ": 9.8, "effective_density_of_conduction_states_at_300_K_per_cm3": 7.7e+20, "conduction_bottom_at": "near k = (0.5, 0.5, 0.37)", "distance_to_the_next_conduction_band_eV": 0.0, "hole_mass_mₑ": 11, "hole_masses_by_direction_mₑ": {"along c": 4.4, "along a": 20, "along b": "over 50"}, "hole_density_of_states_mass_mₑ": 11, "effective_density_of_valence_states_at_300_K_per_cm3": 9.4e+20, "valence_top_at": "zone-boundary point k = (0, 0.5, 0.5)", "distance_to_the_next_valence_band_eV": 0.0}, "ground_state": {"method": "r²SCAN+rVV10", "program": "dft", "energy_above_hull_meV_per_atom": 312, "magnetic_order": "none"}, "notes_on_the_results": {"notes": ["Holes, whose edge lies at the zone-boundary point k = (0, 0.5, 0.5): 4.40 mₑ along c, 20.4 along a and 170 along b, with a harmonic mean of 10.6. Their density-of-states mass, with all bands and valleys, is 11.2 mₑ. Two bands meet at the edge, to within 5 meV.", "A check of the slopes at some points suggests that the interpolation makes the electrons about 8% too heavy."], "on_the_method": {"known_error": "We have no test on crystals of molecules or on bands as narrow as its electrons' and holes', whose masses depend strongly on the functional, and whose real carriers often hop as small polarons."}}, "run_times": {"this_property": ["r²SCAN+rVV10 single point with band energies, 6 runs (48 atoms, 20 k-points): from 16 s (bands at 1 k-point) to 2.5 min (bands at 320 k-points) on 16 vCPUs (Intel Xeon), summing to 7.0 min.", "BoltzTraP2, band interpolation and Boltzmann transport (48 atoms, 8 bands, 133 irreducible k-points): 4 s on 4 vCPUs (AMD EPYC).", "Together these used 1.9 vCPU-hours."]}}